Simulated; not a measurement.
{"formula": "RhSiTe", "space_group": "P2_1/c", "property": "relaxed structure and formation energy", "method": {"name": "r²SCAN", "program": "dft", "known_error": "On compounds other than oxides and halides in our tests, it missed measured formation enthalpies by 0.06 eV per atom and volumes by 1.6% on average. Its competing phases and elements may have used any of our builds. Put on one zero, their energies agreed within 0.13 meV per atom in nine of ten, but about one magnetic run in fifty ended in another state."}, "notes": ["A learned potential took the relaxation's first steps, and DFT finished it. No distortion of lower symmetry was looked for, except any that an order of spins or orbitals brings, so the crystal may be unstable against one.", "The values with spin–orbit coupling rest on a further run, with no atom moved. All the others leave it out.", "The hull is built from a list of measured and predicted phases of these elements, in the same method. Most of those were relaxed by a learned potential and then loosely by DFT, which in a few left the potential's cell as it was.", "In our tests the cohesive energies of 22 transition metals missed by 0.4 eV per atom on average, and a compound carries its elements' errors in proportion.", "The formation energy is relative to fcc Rh, diamond Si and trigonal Te."], "caution": "Some of these results are doubtful; see the notes after them.", "values": {"formation_energy_eV_per_atom": -0.552, "energy_above_hull_meV_per_atom": 18, "cohesive_energy_eV_per_atom": 4.68, "band_gap_eV": 0.67, "gap_is_direct": false, "least_direct_gap_eV": 0.91, "density_g_per_cm3": 7.43, "volume_Å3_per_atom": 19.27, "magnetic_order": "none", "formation_energy_with_spin_orbit_eV_per_atom": -0.545, "band_gap_with_spin_orbit_eV": 0.64, "least_direct_gap_with_spin_orbit_eV": 0.9, "dimensions_of_bonding": 3, "is_polar": false, "nearest_neighbours_Å": {"Rh–Si": 2.37, "Si–Te": 2.66}, "neighbours": {"Rh": "3 Si (1 at 2.37 and 2 at 2.38 Å), 3 Te (1 at 2.69 and 2 at 2.70 Å) and 1 Rh at 2.89 Å", "Si": "3 Rh (1 at 2.37 and 2 at 2.38 Å) and 1 Te at 2.66 Å [1 more Te at 3.31 Å]", "Te": "1 Si at 2.66 Å and 3 Rh (1 at 2.69 and 2 at 2.70 Å)"}, "shortest_distances_of_other_pairs_Å": {"Si–Si": 3.43}, "lowest_mixture_of_other_formulas": [{"formula": "RhSi", "space_group": "Pnma", "share_of_atoms": 0.507, "formation_energy_eV_per_atom": -0.846, "structure_is_from": "the Materials Project"}, {"formula": "Rh3Te8", "space_group": "R-3", "share_of_atoms": 0.293, "formation_energy_eV_per_atom": -0.394, "structure_is_from": "the Materials Project"}, {"formula": "Si2Te3", "space_group": "P1", "share_of_atoms": 0.2, "formation_energy_eV_per_atom": -0.129, "structure_is_from": "our own calculations"}], "energy_above_that_mixture_meV_per_atom": 18}, "structure": {"cell": {"a": 6.38, "b": 6.286, "c": 6.354, "beta": 114.82}, "sites": [["Rh", "4e", 0.2111, 0.0149, 0.2091], ["Si", "4e", 0.142, 0.1475, 0.8341], ["Te", "4e", 0.3395, 0.6193, 0.147]], "relaxed_in": "r²SCAN", "before_relaxation": {"source": "a calculated one from the Alexandria database", "space_group": "P2_1/c", "cell": {"a": 6.404, "b": 6.315, "c": 6.387, "beta": 114.91}, "sites": [["Rh", "4e", 0.2119, 0.0144, 0.2086], ["Si", "4e", 0.1422, 0.1489, 0.8338], ["Te", "4e", 0.3389, 0.6196, 0.1466]]}}, "notes_on_the_results": {"notes": ["With a gap as narrow as this crystal's, r²SCAN can put the wrong valley lowest, as it does in Ge.", "Through its 3 Te, Rh shares an edge with 1 Rh, and corners with 4 Rh (Rh–Te–Rh 117 to 121°). That count leaves out Si.", "Another structure of this formula, one built by analogy in space group Pbca, lies 8 meV per atom below the crystal. That structure has a formation energy of −0.560 eV per atom and 19.1 Å³ per atom, and is listed with 24 atoms in its primitive cell. On its own mesh of k-points, that structure's gap is 0.4 eV in r²SCAN (a full calculation, which looks between those k-points, may find it up to 1 eV narrower, or closed).", "No moments survive from a start with parallel spins.", "The band gap is indirect, from a point near k = (0.14, 0.01, 0.35) to the zone-boundary point k = (0.5, 0.5, −0.5). The least direct gap lies at a point near k = (0.14, 0.42, −0.49). Here k is in the reciprocal axes of the conventional cell.", "Without spin–orbit coupling, a narrow gap in r²SCAN of a compound of Sb, Te, Hg or Tl can be too wide as well as too narrow."]}, "run_times": {"relaxation_and_ground_state": ["The learned potential PET-MAD, first guess at the structure, which DFT may not use (12 atoms): 13 s on 4 vCPUs (AMD EPYC).", "r²SCAN single point, 3 runs (12 atoms): from 12 s (48 k-points) to 21 s (180 k-points) on 4 vCPUs (AMD EPYC), summing to 52 s.", "r²SCAN relaxation (12 atoms, 72 k-points, 7 steps): 10 s on 16 vCPUs (AMD EPYC).", "r²SCAN single point with band energies, 3 runs (12 atoms, 90 k-points): from 11 s (bands at 74 k-points) to 16 s (bands at 181 k-points) on 16 vCPUs (AMD EPYC), summing to 40 s.", "r²SCAN single point with band energies, 2 runs (12 atoms, 90 k-points): 11 s (bands at 8 k-points) and 17 s (bands at 34 k-points) on 4 vCPUs (AMD EPYC).", "r²SCAN+SOC single point with band energies (12 atoms, 48 k-points, bands at 15 k-points): 14 s on 16 vCPUs (AMD EPYC).", "Together these used 23 vCPU-minutes."]}}